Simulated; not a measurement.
{"formula": "W3Se2S4", "space_group": "P-6m2", "property": "dielectric response", "method": {"name": "r²SCAN perturbation theory for the field, and r²SCAN+rVV10 finite displacements for the vibrations, at 0 K", "program": "dft", "known_error": "In our tests against measurements, in r²SCAN, electronic permittivities over 5, in transition metals' compounds, were typically 16% too high (12 crystals), and static ones under 20 in those compounds were 13% off (10, mostly measured at room temperature)."}, "notes": ["In our tests on crystals that have gaps under 1.5 eV and no Pb or Bi, the electronic permittivity was up to 40% off.", "The indices and the reflectance, at normal incidence, hold well below the gap and above the vibrations, and the polarisability is by Clausius and Mossotti's relation. A single permittivity is a mean over directions, and the single index and the reflectance follow from the mean electronic permittivity. The principal indices are listed lowest first, and the birefringence is their spread.", "Tensors have x along a and y in the plane of a and b, and a Born tensor is that of the atom at its site's listed position, with a row for each direction of the field. An element's sites are numbered in the structure's order.", "The listed frequencies are harmonic, at Γ and transverse, with each degenerate set given once. Stability away from Γ wasn't calculated.", "The values leave out spin–orbit coupling.", "The remaining notes are on the crystal's structure and ground state.", "With spin–orbit coupling a gap in r²SCAN+rVV10 is usually too narrow, so it needn't be nearer the real one than the gap without."], "caution": "Some of these results are doubtful; see the notes after them.", "structure": {"cell": {"a": 3.21, "c": 19.665}, "sites": [["W", "1a", 0, 0, 0], ["W", "2h", "1/3", "2/3", 0.3271], ["Se", "2h", "1/3", "2/3", 0.0864], ["S", "2g", 0, 0, 0.2483], ["S", "2g", 0, 0, 0.4058]], "relaxed_in": "r²SCAN+rVV10", "starting_structure": "a calculated one from the Alexandria database"}, "values": {"static_permittivity": 10.6, "electronic_permittivity": 10.6, "ionic_permittivity": 0.06, "refractive_index": 3.25, "principal_refractive_indices": [2.249, 3.653, 3.653], "birefringence": 1.403, "reflectance_below_the_gap": 0.281, "electronic_polarisability_Å3_per_formula_unit": 31.9, "static_permittivity_tensor": [[13.4, 0, 0], [0, 13.4, 0], [0, 0, 5.07]], "electronic_permittivity_tensor": [[13.3, 0, 0], [0, 13.3, 0], [0, 0, 5.06]], "born_charges_e": [{"site": "W1", "mean": -0.92, "tensor": [[-1.17, 0, 0], [0, -1.17, 0], [0, 0, -0.41]]}, {"site": "W2", "mean": -0.34, "tensor": [[-0.36, 0, 0], [0, -0.36, 0], [0, 0, -0.28]]}, {"site": "Se", "mean": 0.45, "tensor": [[0.58, 0, 0], [0, 0.58, 0], [0, 0, 0.19]]}, {"site": "S1", "mean": 0.18}, {"site": "S2", "mean": 0.16, "tensor": [[0.18, 0, 0], [0, 0.18, 0], [0, 0, 0.12]]}], "infrared_active_frequencies_cm-1": [20, 34, 253, 293, 317, 350, 420, 432], "permittivity_that_each_adds": [0.0, 0.0, 0.05, 0.0, 0.0, 0.01, 0.0, 0.0], "other_optical_frequencies_cm-1": [5, 33, 178, 255, 292, 349, 422, 434], "highest_polar_longitudinal_frequency_cm-1": 433}, "ground_state": {"method": "r²SCAN+rVV10", "program": "dft", "energy_above_hull_meV_per_atom": 20, "magnetic_order": "none"}, "notes_on_the_results": {"notes": ["The least direct gap is only 1.10 eV in r²SCAN+rVV10, whose gaps are usually too narrow, so the electronic permittivity and the figures that grow with it may be too large. In our tests r²SCAN's ε∞ was 7% above measurement in GaAs, but 29% in Cu₂O, whose band edge has d states.", "Of the 0.06 that the ions add to the mean permittivity, 0.05 comes from the vibration at 253 cm⁻¹ (kinetic energy 54% Se and 46% W) and 0.01 from that at 350 cm⁻¹ (74% S and 26% W). The polar vibrations' mean frequency, weighted by what each adds and taken over inverse squares, is 267 cm⁻¹. That leaves out those under 253 cm⁻¹, which together add under 0.01.", "The lowest optical vibration's kinetic energy is 74% W and 26% S, and the highest one's 75% S and 25% W.", "The lowest frequency is too near zero to tell whether the crystal would distort, since for such a vibration a real one under 20 cm⁻¹ can't be told from an imaginary one.", "In this method a strain lowers the structure's energy, so it is mechanically unstable, and these values are for it undistorted.", "The remaining notes are on the crystal's structure and ground state.", "At its size, the gap in r²SCAN+rVV10 is typically 20 to 40% too narrow, by our tests, and can be under half the real one."]}, "run_times": {"this_property": ["r²SCAN+rVV10 finite-difference Γ-point phonons with their ground state (9 atoms, 200 k-points): 98 s on 16 vCPUs (Intel Xeon).", "r²SCAN DFPT permittivity and Born charges with their ground state (9 atoms, 200 k-points, further k-points of its own for the field's response): 40 s on 16 vCPUs (Intel Xeon).", "Together these used 37 vCPU-minutes."]}}